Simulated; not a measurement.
{"formula": "Pd5CuAl4", "space_group": "P4/mmm", "property": "electric field gradients and quadrupole couplings", "method": {"name": "r²SCAN", "program": "our DFT code", "known_error": "In our tests on 74 crystals, 83 quadrupole couplings of various elements lay typically 10% from the measured ones, and within 25% four times in five, though small ones can be far off."}, "notes": ["The gradients are for atoms at rest. Vzz is the tensor's principal value of largest size. A coupling is the size of eQVzz/h, for the isotope's tabulated quadrupole moment Q (Stone, IAEA, INDC(NDS)-0833, 2021). A site's number counts its element's sites in the structure's order."], "caution": "Some of these results are doubtful; see the notes after them.", "structure": {"cell": {"a": 3.052, "c": 14.992}, "sites": [["Pd", "1a", 0, 0, 0], ["Pd", "2g", 0, 0, 0.2032], ["Pd", "2g", 0, 0, 0.4001], ["Cu", "1d", 0.5, 0.5, 0.5], ["Al", "2h", 0.5, 0.5, 0.1019], ["Al", "2h", 0.5, 0.5, 0.3067]], "relaxed_in": "r²SCAN", "starting_structure": "a calculated one from the Alexandria database"}, "values": {"sites": {"Pd1": {"Vzz_1e21_V_per_m2": null}, "Pd2": {"Vzz_1e21_V_per_m2": -0.85, "asymmetry": 0.0, "isotope": "105Pd", "quadrupole_coupling_size_MHz": 13.5, "highest_NQR_line_MHz": 4.06}, "Pd3": {"Vzz_1e21_V_per_m2": -0.13, "asymmetry": 0.0, "isotope": "105Pd", "quadrupole_coupling_size_MHz": 2.01, "highest_NQR_line_MHz": 0.602}, "Cu": {"Vzz_1e21_V_per_m2": 0.53, "asymmetry": 0.0, "Vzz_axis": "along c (towards a neighbouring Al)", "isotope": "63Cu", "quadrupole_coupling_size_MHz": 2.84, "highest_NQR_line_MHz": 1.42}, "Al1": {"Vzz_1e21_V_per_m2": -0.08, "asymmetry": 0.0, "isotope": "27Al", "quadrupole_coupling_size_MHz": 0.297, "highest_NQR_line_MHz": 0.089}, "Al2": {"Vzz_1e21_V_per_m2": 0.13, "asymmetry": 0.0, "isotope": "27Al", "quadrupole_coupling_size_MHz": 0.469, "highest_NQR_line_MHz": 0.141}}}, "ground_state": {"method": "r²SCAN", "program": "our DFT code", "energy_above_hull_meV_per_atom": 32, "magnetic_order": "none"}, "notes_on_the_results": {"notes": ["In 10²¹ V/m², Vzz comes out as −0.07 (asymmetry 0.00) at Pd1. That isn't given as a value, since it changes much with the k-points.", "At Cu, a coarser mesh of k-points changes the gradient by 7%.", "By Löwdin's projections, Cu's d orbitals hold 9.79 electrons, and dxy + dx²−y² − (dxz + dyz)/2 − dz² is +0.03, with z along the axis of Vzz. These counts move charge from anions to cations, so they compare only between sites with like neighbours, and to about 0.03 electron. A positive imbalance makes Vzz more positive, but uneven p orbitals, which aren't counted, often outweigh it.", "The gradient at Pd2 and Pd3 is what is left of large parts that cancel. In our repeats of gradients over 0.3 × 10²¹ V/m² that passed our other checks, our DFT code's and VASP's sizes differed by over a quarter at 3 of 36 sites of Pd and 12 of 55 of Pt.", "At Pd2, Pd3, Al1 and Al2, a coarser mesh of k-points may change the gradient by up to a quarter, or by 0.04 × 10²¹ V/m² where it is small."]}, "run_times": {"this_property": ["Our DFT code, r²SCAN single point with electric field gradients (10 atoms, 2,888 k-points): 14 s on 16 vCPUs (AMD EPYC).", "Our DFT code, r²SCAN single point with electric field gradients (10 atoms, 1,350 k-points): 27 s on 4 vCPUs (AMD EPYC).", "Our DFT code, r²SCAN single point (10 atoms, 676 k-points): 24 s on 4 vCPUs (AMD EPYC).", "Together these used 7.1 vCPU-minutes."]}}